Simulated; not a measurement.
{"formula": "CaUO2(SeO3)2", "space_group": "P-1", "property": "effective masses", "method": {"name": "r²SCAN without spin–orbit coupling or phonons, as the bare bands' conductivity masses, averaged over each edge's carriers at 300 K", "program": "The DFT code and BoltzTraP2 26.3.1"}, "notes": ["A carrier's mass is the harmonic mean over directions.", "The distance to the next band is the least at one k-point, among the states within 0.1 eV of the edge.", "A density-of-states mass gives the effective density of states at 300 K, and can lie under the conductivity mass where a band isn't parabolic.", "Values are capped at 50 mₑ. A heavier mass is only rough, and the interpolation's noise can make it far too light.", "In reality an actinide's 5f bands are much changed by spin–orbit coupling and by correlation, which are left out, so the figures for any edge that is made of them are only a rough guide.", "Coordinates of k are in the reciprocal axes of the conventional cell.", "The remaining notes are on the crystal's structure and ground state.", "Where empty 5f levels set the gap, that in r²SCAN can be far narrower than a hybrid functional's, and we haven't tested it against measurement.", "With spin–orbit coupling a gap in r²SCAN is usually too narrow, so it needn't be nearer the real one than the gap without."], "caution": "Some of these results are doubtful; see the notes after them.", "structure": {"cell": {"a": 5.568, "b": 6.671, "c": 11.058, "alpha": 103.59, "beta": 93.37, "gamma": 110.81}, "sites": [["Ca", "2i", 0.1712, 0.2474, 0.4368], ["U", "2i", 0.3332, 0.7391, 0.8317], ["Se", "2i", 0.1836, 0.1864, 0.8734], ["Se", "2i", 0.2373, 0.7047, 0.3521], ["O", "2i", 0.0527, 0.6503, 0.9055], ["O", "2i", 0.0572, 0.5184, 0.6489], ["O", "2i", 0.1725, 0.9798, 0.7456], ["O", "2i", 0.1779, 0.9031, 0.4558], ["O", "2i", 0.389, 0.4174, 0.8406], ["O", "2i", 0.3905, 0.1781, 0.2503], ["O", "2i", 0.3877, 0.1265, 0.9701], ["O", "2i", 0.4281, 0.6234, 0.4353]], "relaxed_in": "r²SCAN", "starting_structure": "a calculated one from the Materials Project"}, "values": {"electron_mass_mₑ": "over 50", "electron_masses_by_direction_mₑ": {"at 2° from b": "over 50", "at 2° from the normal to the bc plane": "over 50", "at 10° from the normal to the ab plane": "over 50"}, "electron_density_of_states_mass_mₑ": 34, "effective_density_of_conduction_states_at_300_K_per_cm3": 4.9e+21, "conduction_bottom_at": "Γ", "distance_to_the_next_conduction_band_eV": 0.05, "hole_mass_mₑ": 7.9, "hole_masses_by_direction_mₑ": {"at 22° from [110]": 4.1, "at 21° from [111]": 12, "at 22° from [1−10]": 20}, "hole_density_of_states_mass_mₑ": 9.2, "effective_density_of_valence_states_at_300_K_per_cm3": 7e+20, "valence_top_at": "near k = (0.11, 0.33, −0.6)", "distance_to_the_next_valence_band_eV": 0.06}, "ground_state": {"method": "r²SCAN", "program": "dft", "energy_above_hull_meV_per_atom": 0, "magnetic_order": "none"}, "notes_on_the_results": {"notes": ["The conduction band comes within 0.02 eV of its bottom at a point near k = (0.11, 0.33, −0.6) too.", "Electrons, whose edge lies at Γ: 480 mₑ at 2° from b, 3900 at 2° from the normal to the bc plane and 6600 at 10° from the normal to the ab plane, with a harmonic mean of 1200. Their band comes within 0.02 eV of that edge at a point near k = (0.11, 0.33, −0.6), where the gap counts as direct. Their density-of-states mass, with all bands and valleys, is 33.9 mₑ. At the edge's own wavevector, the next band lies 0.07 eV higher. Among the states within 0.1 eV of the edge, that vertical distance falls to about 0.05 eV.", "HSE06 puts the conduction bottom at zone-boundary point k = (0.5, 0, −0.5), so the electrons' masses may differ from these.", "HSE06 puts the valence top at zone-boundary point k = (0, 0.5, −0.5), so the holes' masses may differ from these.", "With spin–orbit coupling the conduction bottom is at the zone-boundary point k = (0.5, −0.5, 0), so the electrons' masses may differ from these."], "on_the_method": {"known_error": "We have no test on bands as narrow as its electrons' and holes', whose masses depend strongly on the functional, and whose real carriers often hop as small polarons."}}, "run_times": {"this_property": ["r²SCAN single point with band energies, 5 runs (24 atoms, 24 k-points): from 18 s (bands at 57 k-points) to 60 s (bands at 305 k-points) on 16 vCPUs, summing to 3.5 min.", "r²SCAN single point with band energies (24 atoms, 24 k-points, bands at 2 k-points): 17 s on 4 vCPUs (AMD EPYC).", "BoltzTraP2, band interpolation and Boltzmann transport (24 atoms, 12 bands, 404 irreducible k-points): 14 s on 4 vCPUs (Intel Xeon).", "Together these used 59 vCPU-minutes."]}}